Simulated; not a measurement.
{"formula": "NpICl3", "space_group": "P2_1/m", "property": "refractive index and optical absorption", "method": {"name": "r²SCAN+rVV10 by independent particles, moved to HSE06's gap, without excitons, local fields, phonons or spin–orbit coupling", "program": "dft", "known_error": "We have no test on magnets, and in our tests on 54 other crystals with direct gaps over 1.2 eV, it missed the refractive index measured below the gap by 3% on average."}, "notes": ["Spin–orbit coupling, which is left out, splits a partly filled f shell, and may change the gap and this spectrum markedly.", "The onsets share the error of HSE06's gap. We have no test on such magnets, and in our tests on four magnetic dioxides of actinides HSE06 missed the measured gap by 0.3 eV on average.", "The remaining notes are on the crystal's structure and ground state.", "A partly filled 5f shell has several states in r²SCAN, and a calculation can end in one that is up to 0.1 eV per atom above the lowest, with another gap and another ranking of the magnetic orders.", "The ground state's moments on neptunium are the spins alone, without the orbital moments that spin–orbit coupling brings. The real moments on neptunium, and their order, may be quite different, or they may vanish.", "r²SCAN puts the filled 5f levels of neptunium too high and the empty ones too low, so the real gap may be much wider than r²SCAN's, as it was by 1.5 to 2 eV in our tests of three dioxides.", "r²SCAN+rVV10 can choose the wrong magnetic order, or give one to a crystal that really has none."], "caution": "Some of these results are doubtful; see the notes after them.", "values": {"refractive_index_at_long_wavelengths": 2.03, "electronic_permittivity": 4.11, "refractive_index_at_589_nm": 2.23, "refractive_index_at_589_nm_by_polarisation": {"at 43° from a": 1.98, "along b": 2.11, "at 40° from c": 2.57}, "birefringence_at_long_wavelengths": 0.407, "birefringence_at_589_nm": 0.588, "abbe_number": null, "onset_of_direct_absorption_at_1_per_μm_eV": 2.04, "onset_above_band_gap_eV": 0.01, "onset_of_direct_absorption_at_10_per_μm_eV": 2.77, "direct_absorption_at_589_nm_per_μm": 2.4, "efficiency_of_an_ideal_solar_cell_0.5_μm_thick_by_direct_absorption_percent": 20.7}, "structure": {"cell": {"a": 6.187, "b": 8.281, "c": 6.504, "beta": 87.4}, "sites": [["Np", "2e", 0.0114, 0.25, 0.0059], ["I", "2e", 0.7162, 0.25, 0.6721], ["Cl", "2e", 0.2719, 0.25, 0.287], ["Cl", "4f", 0.2183, 0.503, 0.824]], "relaxed_in": "r²SCAN+rVV10", "starting_structure": "a calculated one from the Alexandria database"}, "ground_state": {"method": "r²SCAN+rVV10", "program": "dft", "energy_above_hull_meV_per_atom": 151, "magnetic_order": "antiferromagnetic"}, "notes_on_the_results": {"notes": ["Every transition is moved up by 1.00 eV, which makes the least direct gap 2.03 eV, as in HSE06. That is also its band gap, to within 0.02 eV.", "The transition across r²SCAN+rVV10's least direct gap is weak: its Kane energy 2|p|²/m is 0.03 eV, as a mean over polarisations. The first transition at that point whose mean Kane energy is 1 eV or more lies 3.04 eV higher.", "Some polarisation reaches 1 per μm at 2.03 eV, and at 2.27 eV all of them do, a spread of 0.24 eV.", "Up to 9 eV, the mean ε₂, smoothed, has peaks of 2.4 at 3.5 eV, 1.6 at 4.0 eV, 3.5 at 5.6 eV and 2.8 at 7.5 eV.", "Light of 589 nm lies above the direct gap, so the index there is the real part of a complex one, which we haven't tested and which can change fast with the wavelength. The mean index rises by 0.0887 from 656 to 486 nm, for an Abbe number of 13.8, which doesn't count, since the crystal absorbs at or near those wavelengths.", "Sunlight (AM1.5G) offers 13.9 mA/cm² above the band gap of 2.03 eV, of which a film 500 nm thick on a mirror, with no reflection at its front, absorbs 13.0. With only the radiative loss of a perfect absorber with that gap, a film's efficiency would be 20.7%.", "In a magnet one shift for all transitions is crude, and those within an ion's own shell, which colour many such crystals, are missing. Local fields would lower the index and the absorption most for light polarised perpendicular to its chains. With Np, spin–orbit coupling could lower the edge by as much as 1.2 eV. If p, d or f levels of Np and I form a band edge, spin–orbit coupling mixes them, which can brighten a weak or forbidden transition, though not one that parity forbids, and can shrink the spread between polarisations. r²SCAN+rVV10 misplaces the f levels of Np, so the transitions from or to them are unreliable."]}, "run_times": {"this_property": ["HSE06 single point with band energies, 2 runs (20 atoms, 18 k-points, bands at 2 k-points, spin-polarised): 6.2 to 14 min each on 32 vCPUs (AMD EPYC).", "PBEsol+U single point, 2 runs (20 atoms, 4 k-points, spin-polarised): 14 s to 3.9 min each on 4 vCPUs (AMD EPYC).", "PBEsol+U search for the lowest filling of the orbitals (20 atoms, 4 k-points, spin-polarised, light settings): 6.6 min on 4 vCPUs (AMD EPYC).", "r²SCAN+rVV10 single point with independent-particle optics, 2 runs (20 atoms, 60 k-points, spin-polarised): 2.3 min (1 k-point for the optics, 81 empty bands) and 52 min (162 empty bands) on 16 vCPUs (AMD EPYC).", "Together these used 26 vCPU-hours."]}}